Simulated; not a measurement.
{"reaction": "MgHCl → MgCl + H", "what": "Loss of H from chlorohydridomagnesium as a radical, in the gas", "about": "Each species is calculated as one uncharged molecule in vacuum, in its lowest form found, whatever its form in a real solid, liquid or vapour. Molecules are chosen to fill series, and some have never been made.", "series": ["Loss of H from MHCl as a radical, in the gas", "Loss of X from MgClX as a radical, in the gas", "Loss of H from MgHZ as a radical, in the gas"], "method": {"program": "The DFT code, in Gaussian basis sets, with all electrons and scalar relativity (X2C).", "structures": "Shapes, conformers and spins were searched with the learned potential OrbMol-v2. The lowest few of each spin were then relaxed in PBE0-D3(BJ), which also gave the harmonic vibrations. That used x2c-TZVPPall on C and H, and the energies' basis on other atoms.", "energies": "Single points on those structures, each with a search for lower electronic states, in x2c-TZVPPall (quadruple zeta from K on) with added diffuse functions, and with no counterpoise correction. Open shells are unrestricted, and so is a singlet where that lowers it. Each species has the spin that is lowest in ωB97M-V, which is the main method. ωB97M(2) is a double hybrid.", "CCSD(T)": "On restricted Hartree–Fock orbitals, in x2c-TZVPPall, plus MP2's change on going to x2c-QZVPPall with added diffuse functions. Hf to Hg instead have cc-pwCVTZ-PP and cc-pwCVQZ-PP, with core potentials. The valence is correlated, with any shells just under it, and the rest is frozen. It isn't extrapolated to a complete basis.", "thermal_terms": "An ideal gas at 1 bar, of rigid rotors with PBE0-D3(BJ)'s unscaled harmonic vibrations. The entropy of modes under about 100 cm⁻¹ is damped by Grimme's formula. Only one conformer counts, so entropies and free energies of floppy molecules are rough. All the methods share these terms, and the spin–orbit shift.", "charges_and_bond_orders": "Intrinsic charges and spin populations come from the DFT code's own form of intrinsic atomic orbitals, and bond orders are Wiberg–Mayer indices in similar orbitals.", "spin_orbit_coupling": "Only degenerate radicals' first-order lowering is counted, from their PBE0 orbitals, or for a free atom from the DFT code's built-in PBE atom."}, "check_against_measurements": "This reaction counts as unchecked, as the check had too few cases like it. On 36 measured main-group bond enthalpies (nearly all to H, halogens or alkyls, and none of them to Ga or In), ωB97M-V is off by a mean of 10 kJ/mol (3.1%), and passes the marks that were set beforehand.", "check_of_the_search": "Of 139 random reactions that were searched again, with 2.5 times the effort and other random starts, 0 of 263 species and 2 of 32 saddles came out over 4 kJ/mol lower. The largest fall in a barrier was 41 kJ/mol (13%). The reaction enthalpies moved by a mean of 0.1 kJ/mol (0.04%). That leaves out 1 whose repeat hadn't ended.", "products_less_reactants": {"enthalpy_at_298_K_kJ_per_mol": {"ωB97M-V": 299.3, "PBE0-D3(BJ)": 271.8, "r²SCAN-D4": 277.4, "ωB97M(2)": 281.2, "CCSD(T)": 291.6}, "agreement": "The 5 values agree on its sign. They span 27 kJ/mol, or 9% of ωB97M-V's.", "its_parts_kJ_per_mol": {"ωB97M-V electronic energy": 309.1, "spin–orbit shift": 0.0, "PBE0-D3(BJ) zero-point energy": -13.9, "heating to 298 K": 4.2}, "PBE0-D3(BJ)_entropy_at_298_K_J_per_mol_K": 109, "ωB97M-V_Gibbs_energy_at_1_bar_kJ_per_mol": {"298 K": 267, "500 K": 245, "700 K": 222}, "D3(BJ)_dispersion's_part_of_PBE0's_value_kJ_per_mol": 0.0}, "the_broken_bond_in_PBE0-D3(BJ)": {"ligand": "H", "distances_Å": {"Mg–H": 1.685}, "bond_order": 0.62, "relaxed_force_constant_N_per_m": 159, "ligand's_intrinsic_charge_e": -0.57, "ligand's_Bader_charge_e": -0.74, "electronic_energy_to_part_the_unrelaxed_fragments_kJ_per_mol": 281, "their_relaxation_afterwards_kJ_per_mol": {"the rest": 0, "the ligand": 0}}, "ceilings_on_the_rate": {"method": "A rough ceiling, as no path was searched: the equilibrium constant, times the rate at which the two products would rejoin if every collision of hard spheres 5 Å across did so, and at most kT/h. A barrier to rejoining, a change of spin or the need to line up makes the real rate lower, perhaps by powers of ten. It's the forward rate alone, in the high-pressure limit, so a small molecule at a reactor's pressure can be far slower, and a surface far faster. The rates aren't checked against measurements, and an error of 10 kJ/mol changes one 8-fold at 300 °C. The methods share their entropies, whose error can be tenfold too, and isn't in the spread.", "200 °C": {"log10_of_the_rate_per_s": {"ωB97M-V": -16.8, "PBE0-D3(BJ)": -13.7, "r²SCAN-D4": -14.3, "ωB97M(2)": -14.8, "CCSD(T)": -15.9}, "spread_across_methods_in_powers_of_ten": 3.0, "in_ωB97M-V": {"set_by": "the products' parting", "ΔH_kJ_per_mol": 300, "log10_of_the_prefactor_of_exp(−ΔH/RT)_per_s": 16.4}}, "300 °C": {"log10_of_the_rate_per_s": {"ωB97M-V": -11.0, "PBE0-D3(BJ)": -8.5, "r²SCAN-D4": -9.0, "ωB97M(2)": -9.4, "CCSD(T)": -10.3}, "spread_across_methods_in_powers_of_ten": 2.5, "in_ωB97M-V": {"set_by": "the products' parting", "ΔH_kJ_per_mol": 301, "log10_of_the_prefactor_of_exp(−ΔH/RT)_per_s": 16.4}}, "400 °C": {"log10_of_the_rate_per_s": {"ωB97M-V": -7.0, "PBE0-D3(BJ)": -4.8, "r²SCAN-D4": -5.3, "ωB97M(2)": -5.6, "CCSD(T)": -6.4}, "spread_across_methods_in_powers_of_ten": 2.1, "in_ωB97M-V": {"set_by": "the products' parting", "ΔH_kJ_per_mol": 301, "log10_of_the_prefactor_of_exp(−ΔH/RT)_per_s": 16.4}}}, "species": [{"species": "MgHCl", "name": "chlorohydridomagnesium", "formula": "HClMg", "spin": "singlet", "starts_relaxed": {"by the learned potential": 8, "by DFT, until clearly higher": 3}, "in_PBE0-D3(BJ)": {"bonds_to_the_centre": [{"ligand": "H", "count": 1, "distances_Å": {"Mg–H": 1.685}, "bond_order": 0.62, "relaxed_force_constant_N_per_m": 159, "ligand's_intrinsic_charge_e": -0.57}, {"ligand": "Cl", "count": 1, "distances_Å": {"Mg–Cl": 2.187}, "bond_order": 0.31, "relaxed_force_constant_N_per_m": 196, "ligand's_intrinsic_charge_e": -0.83}], "angles_degrees": {"Cl–Mg–H": [180]}, "centre's_charge_e": {"intrinsic": 1.39, "Bader": 1.6}, "dipole_moment_D": 1.58, "highest_filled_level_eV": -8.28, "orbital_gap_eV": 7.23, "zero_point_energy_kJ_per_mol": 16.6, "entropy_at_298_K_J_per_mol_K": 240, "strongest_harmonic_infrared_bands_[cm⁻¹,km/mol]": [[318, 517], [475, 54], [1672, 165]], "atoms_Å": "Mg 0.000 0.000 0.000; H -1.330 0.510 0.900; Cl 1.726 -0.661 -1.168"}}, {"species": "MgCl", "name": "magnesium monochloride", "formula": "ClMg", "spin": "doublet", "⟨S²⟩_in_ωB97M-V": 0.751, "starts_relaxed": {"by the learned potential": 8, "by DFT, until clearly higher": 1}, "in_PBE0-D3(BJ)": {"bonds_to_the_centre": [{"ligand": "Cl", "count": 1, "distances_Å": {"Mg–Cl": 2.211}, "bond_order": 0.33, "relaxed_force_constant_N_per_m": 173, "ligand's_intrinsic_charge_e": -0.87}], "centre's_charge_e": {"intrinsic": 0.87, "Bader": 0.87}, "centre's_intrinsic_spin_population": 0.88, "dipole_moment_D": 3.41, "highest_filled_level_eV": -5.79, "orbital_gap_eV": 2.95, "zero_point_energy_kJ_per_mol": 2.7, "entropy_at_298_K_J_per_mol_K": 234, "strongest_harmonic_infrared_bands_[cm⁻¹,km/mol]": [[452, 73]], "atoms_Å": "Mg 0.000 0.000 0.000; Cl 0.024 0.766 2.074"}}, {"species": "H", "name": "hydrogen atom", "formula": "H", "smiles": "[H]", "spin": "doublet", "⟨S²⟩_in_ωB97M-V": 0.75}], "run_times": ["search over shapes, conformers and spins, with the learned potential OrbMol-v2, 2 runs (2 to 3 atoms): 9 to 18 s each on 4 vCPUs (AMD EPYC).", "PBE0-D3(BJ) relaxations and vibrations, in the DFT code, 3 runs (1 to 3 atoms): 4 to 30 s each on 4 vCPUs (AMD EPYC, Intel Xeon).", "single points in four functionals, with PBE0's charges and bond orders, in the DFT code, 3 runs (1 to 3 atoms): 7 to 14 s each on 4 vCPUs (AMD EPYC, Intel Xeon).", "CCSD(T) in a triple-zeta basis, and MP2 in a quadruple-zeta one, in the DFT code, 3 runs (1 to 3 atoms): 2 to 9 s each on 4 vCPUs (AMD EPYC).", "PBE0-D3(BJ) single points of the two unrelaxed fragments, in the DFT code (2 atoms): 5 s on 4 vCPUs (AMD EPYC)."]}